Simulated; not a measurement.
{"formula": "RbNiRuBr6", "space_group": "P312", "property": "band gap", "method": {"name": "HSE06, without phonons or spin–orbit coupling", "program": "dft", "known_error": "In our tests on 44 magnetic insulators of 3d metals, HSE06 missed the measured gap, mostly an edge of absorption, by 0.7 eV on average, and was usually too wide."}, "notes": ["Whether the gap is direct is judged in the zone of the magnetic cell, which is twice as large as the crystal's primitive cell and folds its bands.", "An atomic sphere holds only a third to three quarters of a 4d or 5d ion's spin.", "The remaining notes are on the crystal's structure and ground state.", "r²SCAN+U+rVV10 can choose the wrong magnetic order, or give one to a crystal that really has none."], "caution": "The crystal's structure or ground state is in some doubt; see the notes after the results.", "structure": {"cell": {"a": 6.517, "c": 7.669}, "sites": [["Rb", "1a", 0, 0, 0], ["Ni", "1d", "1/3", "2/3", 0.5], ["Ru", "1f", "2/3", "1/3", 0.5], ["Br", "6l", 0.3668, 0.0047, 0.3122]], "relaxed_in": "r²SCAN+U+rVV10 (U = 2.4 eV on Ni)", "starting_structure": "a calculated one from the Alexandria database"}, "values": {"band_gap_eV": 1.95, "gap_type": "direct", "least_direct_gap_eV": 1.95, "sizes_of_the_largest_moments_within_atomic_spheres_μB": {"Ni": 1.65, "Ru": 0.79}}, "ground_state": {"method": "r²SCAN+U+rVV10", "program": "dft", "energy_above_hull_meV_per_atom": 59, "band_gap_eV": 0.6, "magnetic_order": "antiferromagnetic"}, "notes_on_the_results": {"notes": ["The remaining notes are on the crystal's structure and ground state.", "In its magnetic order, a distortion strains the crystal by up to 0.4% and shifts atoms by up to 0.03 Å, which is averaged out in the structure that is given.", "The ground state leaves out spin–orbit coupling, which is strong on Ru, and can change or remove the moments, and with them the order and any gap."]}, "run_times": {"this_property": ["HSE06 single point with band energies (18 atoms, 12 k-points, bands at 3 k-points, spin-polarised): 2.0 min on 16 vCPUs (Intel Xeon)."]}}